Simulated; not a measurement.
{"formula": "Y8P3Te4Se", "space_group": "R-3m", "property": "Bader charges", "method": {"name": "r²SCAN+rVV10, with Bader's analysis of the density", "program": "our DFT code", "known_error": "In our tests on over 100 crystals, our DFT code's and VASP's mean charges of an element differed by 0.01 e in the median, and by about 0.3 e at most, in perchlorates, where our DFT code's match a calculation with all the electrons."}, "notes": ["A Bader charge is not an oxidation state: in a salt it's usually smaller, and in an alloy it also counts how the atoms share the space.", "Our own script averages the atoms' charges, and gives any maximum of the density on a bond between two like atoms of a non-metal or metalloid to those atoms.", "Electrons between the atoms, as in an electride, count as an atom's unless the density has a maximum there.", "The values leave out spin–orbit coupling."], "structure": {"cell": {"a": 8.249, "c": 21.057}, "sites": [["Y", "6c", 0, 0, 0.2364], ["Y", "18h", 0.1609, 0.8391, 0.096], ["P", "9d", 0.5, 0, 0.5], ["Te", "3a", 0, 0, 0], ["Te", "9e", 0.5, 0, 0], ["Se", "3b", 0, 0, 0.5]], "relaxed_in": "r²SCAN+rVV10", "starting_structure": "a calculated one from the Alexandria database"}, "values": {"mean_charges_e": {"Y": 1.72, "P": -2.15, "Te": -1.43, "Se": -1.63}, "mean_basin_volumes_Å3": {"Y": 16.1, "P": 31.6, "Te": 39.5, "Se": 31.7}}, "ground_state": {"method": "r²SCAN+rVV10", "program": "our DFT code", "energy_above_hull_meV_per_atom": 7, "magnetic_order": "none"}, "run_times": {"this_property": ["Our DFT code, r²SCAN+rVV10 single point with Bader charges (16 atoms, 8×8×8 k-mesh): 52 s on 16 vCPUs (Intel Xeon)."]}}